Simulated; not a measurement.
{"formula": "CsKSnF4", "space_group": "I4mm", "property": "effective masses", "method": {"name": "r²SCAN+rVV10 without spin–orbit coupling or phonons, as the bare bands' conductivity masses, averaged over each edge's carriers at 300 K", "program": "The DFT code and BoltzTraP2 26.3.1", "known_error": "In our tests against HSE06 with spin–orbit coupling, r²SCAN's mean masses were 8% off for the electrons of 12 semiconductors and 13% off for the holes of nine, which were mostly too light."}, "notes": ["A carrier's mass is the harmonic mean over directions.", "The distance to the next band is the least at one k-point, among the states within 0.1 eV of the edge.", "Values are capped at 50 mₑ. A heavier mass is only rough, and the interpolation's noise can make it far too light.", "Coordinates of k are in the reciprocal axes of the conventional cell.", "The remaining notes are on the crystal's structure and ground state.", "The gap of a halide in r²SCAN+rVV10 is typically 25 to 35% too narrow, by our tests."], "caution": "Some of these results are doubtful; see the notes after them.", "values": {"electron_mass_mₑ": 1.2, "electron_masses_by_direction_mₑ": {"in the ab plane": 0.84, "along c": 32}, "electron_density_of_states_mass_mₑ": 5.0, "effective_density_of_conduction_states_at_300_K_per_cm3": 2.8e+20, "conduction_bottom_at": "zone-boundary point k = (0.5, 0, 0.5)", "distance_to_the_next_conduction_band_eV": 1.42, "hole_mass_mₑ": 2.3, "hole_masses_by_direction_mₑ": {"in the ab plane": 1.5, "along c": "over 50"}, "hole_density_of_states_mass_mₑ": 3.9, "effective_density_of_valence_states_at_300_K_per_cm3": 1.9e+20, "valence_top_at": "zone-boundary point k = (0.5, 0.5, 0)", "distance_to_the_next_valence_band_eV": 1.49}, "structure": {"cell": {"a": 4.27, "c": 16.836}, "sites": [["Cs", "2a", 0, 0, 0], ["K", "2a", 0, 0, 0.3262], ["Sn", "2a", 0, 0, 0.6937], ["F", "2a", 0, 0, 0.4733], ["F", "2a", 0, 0, 0.8182], ["F", "4b", 0, 0.5, 0.2282]], "relaxed_in": "r²SCAN+rVV10", "starting_structure": "a calculated one from the Alexandria database"}, "ground_state": {"method": "r²SCAN+rVV10", "program": "dft", "energy_above_hull_meV_per_atom": 75, "magnetic_order": "none"}, "notes_on_the_results": {"notes": ["Holes, whose edge lies at the zone-boundary point k = (0.5, 0.5, 0): 1.53 mₑ in the ab plane and 9500 along c, with a harmonic mean of 2.30. Their density-of-states mass, with all bands and valleys, is 3.87 mₑ. At the edge's own wavevector, the next band lies 1.58 eV lower. Among the states within 0.1 eV of the edge, that vertical distance falls to about 1.49 eV.", "HSE06 puts the conduction bottom at zone-boundary point k = (0, 0, 1), so the electrons' masses may differ from these."]}, "run_times": {"this_property": ["r²SCAN+rVV10 single point with band energies (7 atoms, 64 k-points, bands at 48 k-points): 15 s on 4 vCPUs (Intel Xeon).", "r²SCAN+rVV10 single point with band energies, 4 runs (7 atoms, 64 k-points): from 8 s (bands at 320 k-points) to 27 s (bands at 252 k-points) on 16 vCPUs, summing to 66 s.", "BoltzTraP2, band interpolation and Boltzmann transport (7 atoms, 3 bands, 466 irreducible k-points): 6 s on 4 vCPUs (Intel Xeon).", "Together these used 19 vCPU-minutes."]}}